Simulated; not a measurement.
{"formula": "GaP", "space_group": "P6_3mc", "property": "Raman spectrum", "method": {"name": "harmonic modes at Γ, from force constants, Born charges and Raman tensors by perturbation theory in r²SCAN, with Placzek's formula for a powder's areas at 532 nm and 300 K, off resonance", "program": "The DFT code, with our own scripts for the modes, their symmetries and their areas", "known_error": "In our tests on 40 insulators, half of 110 measured Raman lines were met within 1.4%, and nine in ten within 7%; the line of largest area was the one that is measured strongest in 8 of 10 crystals (whose spectra we took from memory), and no efficiency was set against a measured one."}, "notes": ["Strongest means of largest area. Widths aren't calculated, and a narrow line may stand taller.", "Only a few kinds of bond are examined in naming a mode's motion, so it may also stretch others.", "The remaining notes are on the crystal's structure and ground state.", "The gap in r²SCAN is typically 20 to 30% too narrow, by our tests."], "caution": "Some of these results are doubtful; see the notes after them.", "values": {"lines_allowed_by_symmetry": 4, "strongest_line_cm-1": 358, "strongest_line_percent_of_area": 45, "strongest_line_efficiency_1e-9_per_cm_per_sr": 150, "total_efficiency_1e-9_per_cm_per_sr": 330, "lines": [{"frequency_cm-1": 82, "symmetry": "E2", "area_percent_of_strongest": 2, "kinetic_energy_and_motion": "Ga 74%, P 26%"}, {"frequency_cm-1": 350, "symmetry": "E2", "area_percent_of_strongest": 95, "kinetic_energy_and_motion": "P 74%, Ga 26%; stretches Ga–P"}, {"frequency_cm-1": 358, "symmetry": "A1", "area_percent_of_strongest": 100, "kinetic_energy_and_motion": "P 69%, Ga 31%; stretches Ga–P"}, {"frequency_cm-1": 360, "symmetry": "E1", "area_percent_of_strongest": 25, "kinetic_energy_and_motion": "P 69%, Ga 31%; stretches Ga–P"}], "optical_modes_by_where_symmetry_allows_them": {"Raman": "2E2", "Raman and infrared": "A1 + E1", "neither Raman nor infrared": "2B1"}, "mean_electronic_permittivity": 9.19}, "measured": ["Measured on GaP (F-43m): electronic permittivity 9.2 (single crystal).", "Measured on GaP (cubic, F-43m): electronic permittivity 9.1.", "Measured on GaP (F-43m): electronic permittivity 9.1 (optical dielectric constant)."], "structure": {"cell": {"a": 3.844, "c": 6.334}, "sites": [["Ga", "2b", "1/3", "2/3", 0], ["P", "2b", "1/3", "2/3", 0.3739]], "relaxed_in": "r²SCAN", "starting_structure": "a calculated one from the Open Quantum Materials Database"}, "ground_state": {"method": "r²SCAN", "program": "dft", "energy_above_hull_meV_per_atom": 10, "magnetic_order": "none"}, "notes_on_the_results": {"notes": ["The line at 350 cm⁻¹ is 95% as strong as the strongest, so a small error could make them change places.", "In the vibration at 358 cm⁻¹, with the largest move of an atom taken as 0.1 Å, the first-order changes of length include −0.05 to +0.14 Å for Ga–P (2.36 to 2.37 Å long).", "With a least direct gap of only 1.73 eV in r²SCAN, the Raman strengths are rough, and in our test a gap of 1.2 eV gave ZnO the wrong strongest line. They grow fast as a gap narrows, so any error in the gap shows in them, and a laser of 2.33 eV that is near the real gap, or above it, gives other strengths, by resonance.", "Polar modes are given at their transverse frequencies, with only the Raman area that is scattered within about 15 cm⁻¹ of those. Their longitudinal and oblique waves scatter at other frequencies, up to 396 cm⁻¹, and are left out of the lines, the total and the shares.", "A separate calculation of its harmonic spectrum, by frozen waves, found no imaginary mode at its own wavevectors.", "The remaining notes are on the crystal's structure and ground state.", "The crystal lies 10 meV per atom above another structure of this formula, a measured one (COD 9008846) in space group F-43m."]}, "run_times": {"this_property": ["r²SCAN DFPT Γ-point phonons, permittivity and Born charges with their ground state (4 atoms, 245 k-points, 600-point k-mesh for the density and further k-points of its own for the field's response): 34 s on 4 vCPUs (AMD EPYC).", "r²SCAN DFPT Raman tensors and χ⁽²⁾ with their ground state (4 atoms, 144 k-points, 1,764-point k-mesh for the density and further k-points of its own for the field's response): 2.1 min on 16 vCPUs (Intel Xeon).", "Together these used 36 vCPU-minutes."]}}